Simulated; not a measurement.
{"formula": "Mg4Ag15In", "space_group": "P4/mmm", "property": "relaxed structure and formation energy", "method": {"name": "r²SCAN", "program": "dft", "known_error": "On alloys and other crystals with few anions or none in our tests, it missed measured formation enthalpies by 0.05 eV per atom and volumes by 1.5% on average. Its competing phases and elements may have used any of our builds. Put on one zero, their energies agreed within 0.13 meV per atom in nine of ten, but about one magnetic run in fifty ended in another state."}, "notes": ["A learned potential took the relaxation's first steps, and DFT finished it. No distortion of lower symmetry was looked for, except any that an order of spins or orbitals brings, so the crystal may be unstable against one.", "The hull is built from a list of measured and predicted phases of these elements, in the same method. Most of those were relaxed by a learned potential and then loosely by DFT, which in a few left the potential's cell as it was.", "In our tests the cohesive energies of 22 transition metals missed by 0.4 eV per atom on average, and a compound carries its elements' errors in proportion.", "The states at the Fermi level are averaged over about 0.1 eV.", "A label such as Mg1 counts that element's sites, in the structure's order.", "The formation energy is relative to hcp Mg, fcc Ag and tetragonal In.", "Our list of phases has no other structure of this formula, so none was compared."], "structure": {"cell": {"a": 4.132, "c": 20.677}, "sites": [["Mg", "2g", 0, 0, 0.2025], ["Mg", "2g", 0, 0, 0.4008], ["Ag", "1c", 0.5, 0.5, 0], ["Ag", "2e", 0, 0.5, 0.5], ["Ag", "2h", 0.5, 0.5, 0.2023], ["Ag", "2h", 0.5, 0.5, 0.4008], ["Ag", "4i", 0, 0.5, 0.1032], ["Ag", "4i", 0, 0.5, 0.3017], ["In", "1a", 0, 0, 0]], "relaxed_in": "r²SCAN", "before_relaxation": {"source": "a calculated one from the Alexandria database", "space_group": "P4/mmm", "cell": {"a": 4.144, "c": 21.147}, "sites": [["Mg", "2g", 0, 0, 0.2011], ["Mg", "2g", 0, 0, 0.4007], ["Ag", "1c", 0.5, 0.5, 0], ["Ag", "2e", 0, 0.5, 0.5], ["Ag", "2h", 0.5, 0.5, 0.2015], ["Ag", "2h", 0.5, 0.5, 0.4005], ["Ag", "4i", 0, 0.5, 0.1027], ["Ag", "4i", 0, 0.5, 0.3009], ["In", "1a", 0, 0, 0]]}}, "values": {"formation_energy_eV_per_atom": -0.11, "energy_above_hull_meV_per_atom": 5, "cohesive_energy_eV_per_atom": 2.72, "band_gap_eV": 0.0, "states_at_fermi_level_per_eV_per_atom": 0.29, "unenhanced_sommerfeld_coefficient_mJ_per_K2_per_mol_of_atoms": 0.68, "density_g_per_cm3": 8.61, "volume_Å3_per_atom": 17.65, "magnetic_order": "none", "dimensions_of_bonding": 3, "is_polar": false, "nearest_neighbours_Å": {"Ag–Ag": 2.91, "Mg–Ag": 2.91, "Ag–In": 2.92}, "neighbours": {"Mg1 and Mg2": "12 Ag at 2.91 to 2.92 Å [cuboctahedron]", "Ag1": "4 In at 2.92 Å and 8 Ag at 2.97 Å [cuboctahedron]", "Ag2, Ag3, Ag4 and Ag6": "4 Mg at 2.91 to 2.92 Å and 8 Ag at 2.91 to 2.92 Å [cuboctahedron]", "Ag5": "8 Ag (2 at 2.91, 4 at 2.92 and 2 at 2.97 Å), 2 Mg at 2.91 Å and 2 In at 2.97 Å [cuboctahedron]", "In": "12 Ag (4 at 2.92 and 8 at 2.97 Å) [cuboctahedron]"}, "lowest_mixture_of_other_formulas": [{"formula": "MgAg3", "space_group": "Cmcm", "share_of_atoms": 0.8, "formation_energy_eV_per_atom": -0.13, "structure_is_by_analogy": true}, {"formula": "Ag3In", "space_group": "Pmmn", "share_of_atoms": 0.2, "formation_energy_eV_per_atom": -0.054, "structure_is_by_analogy": true}], "energy_above_that_mixture_meV_per_atom": 5}, "notes_on_the_results": {"notes": ["The relaxed crystal is itself among the listed phases, one from Alexandria.", "No lower state came from starting with parallel spins."]}, "run_times": {"relaxation_and_ground_state": ["The learned potential PET-MAD, first guess at the structure, which DFT may not use (20 atoms): 12 s on 4 vCPUs (Intel Xeon).", "r²SCAN single point, 2 runs (20 atoms): 30 s (98 k-points, light settings) and 38 s (32 k-points, spin-polarised) on 4 vCPUs (Intel Xeon).", "r²SCAN single point, 3 runs (20 atoms): from 15 s (98 k-points, spin-polarised, light settings) to 27 s (676 k-points) on 16 vCPUs (Intel Xeon), summing to 58 s.", "r²SCAN relaxation, 2 runs (20 atoms): 23 s (128 k-points, 6 steps) and 52 s (676 k-points, 4 steps) on 16 vCPUs (Intel Xeon).", "r²SCAN single point with band energies (20 atoms, 128 k-points, bands at 77 k-points): 25 s on 16 vCPUs (Intel Xeon).", "Together these used 47 vCPU-minutes."]}}